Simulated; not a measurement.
{"material": "CuAu(101) on BAs(110) (zinc blende structure)", "family": "metal films on covalent crystals", "design": {"metal": "CuAu(101)", "substrate": "BAs(110)"}, "interface": "CuAu(101) on BAs(110) (zinc blende structure)", "metal_structure": "L1₀", "model": "A clean film on a clean face, at 0 K. It is strained to a common cell with at least six of its atoms to a layer, and never to a smaller one or a multiple of that, even where the two lattices match, so it usually meets the face at many different sites. The work of adhesion is the work to part them, or twice the metal's surface energy if that is less. The contact angle follows from it by the Young–Dupré equation.", "method": "r²SCAN+rVV10 with PAW at 450 eV, in the DFT code. The learned potential PET-MAD searched for the face's reconstruction and the film's placing, and DFT relaxed the lowest that it found, with the ceramic's lower half held and the film's outer layers rigid. There is no dipole correction. Each material's crystal and surface energy, and an insulator's band edges, were calculated once beforehand, and aren't among this design's timed runs.", "check_against_measurements": {"summary": "This method failed its check. The work of adhesion was compared with published wetting, mostly read at second hand. Nearly all is of liquid drops, whose works were divided by 0.78, the median ratio of the liquids' measured tensions to the calculated surface energies. On 27 pairs, changes were 0.65 J/m² off, where 0.45 was allowed and predicting none gives 0.61, and the values were 0.7 J/m² too high on average, perhaps because the measured faces were oxidised. Changes of metal on one crystal were 0.44 off, against 0.70, and changes of crystal 0.92, against 0.36. The angle was not scored, and the height and the barrier are unchecked. Only six of the listed crystals were compared, and no film of Sb, Bi or a compound.", "properties": {}}, "warnings": ["The film is perfectly ordered, and none of its elements is let gather at a face. Its contact angle is only formal."], "work_of_adhesion_J_per_m2": 1.94, "work_to_part_J_per_m2": 1.94, "work_to_part_before_sides_relax_J_per_m2": 3.08, "work_to_part_by_PET_MAD_J_per_m2": 1.44, "given_back_as_sides_relax_J_per_m2": {"film": 0.15, "ceramic": 0.99}, "contact_angle_degrees": 68, "metal_surface_energy_J_per_m2": 1.41, "ceramic_surface_energy_mean_of_both_faces_J_per_m2": 1.72, "first_layer_above_highest_ceramic_atom_angstrom": 1.94, "first_layer_to_nearest_ceramic_atom": {"Au–As": {"least_angstrom": 2.78, "mean_angstrom": 3.09, "film_atoms": 6, "film_atoms_near_the_least": 3, "near_means_within_angstrom": 0.35}, "Au–B": {"least_angstrom": 2.2, "mean_angstrom": 2.4, "film_atoms": 6, "film_atoms_near_the_least": 5, "near_means_within_angstrom": 0.35}, "Cu–As": {"least_angstrom": 2.31, "mean_angstrom": 2.42, "film_atoms": 6, "film_atoms_near_the_least": 6, "near_means_within_angstrom": 0.35}, "Cu–B": {"least_angstrom": 2.27, "mean_angstrom": 2.6, "film_atoms": 6, "film_atoms_near_the_least": 4, "near_means_within_angstrom": 0.35}}, "in_the_top_angstrom_of_a_cell_of_the_bare_face": "1 As and 1 B", "area_angstrom2": 80.6, "film_principal_strains": [0.0525, -0.0112], "angle_as_laid_between_film_shortest_in_plane_bond_and_face_shortest_repeat_degrees": 59.5, "k_mesh": [5, 2, 1], "electron_barrier_with_HSE06_edges_eV": 1.54, "ceramic_HSE06_gap_on_its_mesh_eV": 1.84, "barrier_range_over_the_middle_atoms_eV": 0.18, "barrier_definition": "The bulk's HSE06 conduction edge, lined up on the electrostatic potential at the slab's middle atoms, less the slab's r²SCAN+rVV10 Fermi level. The range is the span of those atoms' line-ups. That span is between single sites of a thin, relaxed slab, and isn't the mean's error. In 173 test designs the innermost atoms alone moved the mean by at most about 0.25 eV.", "bulk_HSE06_and_r2SCAN_edges_seconds_on_16_CPUs": 22, "crystals": ["CuAu is indexed in P4/mmm, with a = 2.845 Å, c = 3.533 Å, as DFT relaxed it. It started from the Crystallography Open Database's entry 9004223, which PET-MAD relaxed first."], "structure_relaxed_by_PET_MAD": {"cell_angstrom": [[0.0, 4.775, 0.0], [-16.881, 0.0, 0.0], [0.0, 0.0, 26.685]], "elements": ["As", "As", "As", "As", "As", "B", "B", "B", "B", "B", "As", "As", "As", "As", "As", "B", "B", "B", "B", "B", "As", "As", "As", "As", "As", "B", "B", "B", "B", "B", "As", "As", "As", "As", "As", "B", "B", "B", "B", "B", "As", "As", "As", "As", "As", "B", "B", "B", "B", "B", "Cu", "Cu", "Cu", "Cu", "Cu", "Cu", "Au", "Au", "Au", "Au", "Au", "Au", "Cu", "Cu", "Cu", "Cu", "Cu", "Cu", "Au", "Au", "Au", "Au", "Au", "Au", "Cu", "Cu", "Cu", "Cu", "Cu", "Cu", "Au", "Au", "Au", "Au", "Au", "Au", "Cu", "Cu", "Cu", "Cu", "Cu", "Cu", "Au", "Au", "Au", "Au", "Au", "Au"], "positions_angstrom": [[-10.126, 4.579, 5.5], [-6.75, 4.579, 5.5], [-3.374, 4.579, 5.5], [-16.878, 4.579, 5.5], [-13.502, 4.579, 5.5], [-11.814, 3.619, 6.238], [-8.438, 3.619, 6.238], [-5.061, 3.619, 6.238], [-1.685, 3.619, 6.238], [-15.19, 3.619, 6.238], [-13.503, 1.242, 7.475], [-10.127, 1.242, 7.475], [-6.751, 1.242, 7.475], [-3.375, 1.242, 7.475], [-16.879, 1.242, 7.475], [-11.815, 2.405, 7.365], [-8.439, 2.405, 7.365], [-5.063, 2.405, 7.365], [-1.687, 2.405, 7.365], [-15.191, 2.405, 7.365], [-11.816, 3.581, 9.118], [-8.44, 3.581, 9.118], [-5.064, 3.581, 9.118], [-1.688, 3.581, 9.118], [-15.192, 3.581, 9.118], [-13.504, 0.0, 9.118], [-10.128, 0.0, 9.118], [-6.752, 0.0, 9.118], [-3.376, 0.0, 9.118], [0.0, 0.0, 9.118], [-13.504, 1.2, 10.848], [-10.132, 1.195, 10.834], [-6.752, 1.21, 10.816], [-3.372, 1.194, 10.835], [-16.88, 1.2, 10.848], [-11.812, 2.361, 10.785], [-8.443, 2.357, 10.779], [-5.06, 2.357, 10.779], [-1.691, 2.361, 10.785], [-15.192, 2.378, 10.815], [-11.81, 3.566, 12.459], [-8.432, 3.583, 12.423], [-5.074, 3.583, 12.423], [-1.696, 3.566, 12.458], [-15.193, 3.607, 12.51], [-13.459, 4.776, 12.521], [-10.1, 4.747, 12.486], [-6.754, 4.744, 12.425], [-3.408, 4.746, 12.486], [-16.928, 4.777, 12.521], [-10.944, 3.58, 14.686], [-13.793, 3.958, 14.621], [-16.588, 3.959, 14.619], [-19.448, 3.579, 14.682], [-22.261, 3.25, 14.696], [-25.013, 3.25, 14.698], [-12.48, 6.163, 14.311], [-15.192, 6.341, 14.418], [-17.905, 6.163, 14.31], [-20.704, 5.837, 14.422], [-23.634, 5.643, 14.473], [-26.565, 5.836, 14.422], [-11.024, 5.3, 16.714], [-13.805, 5.422, 16.715], [-16.589, 5.423, 16.714], [-19.367, 5.304, 16.716], [-22.205, 5.205, 16.709], [-25.066, 5.204, 16.709], [-12.4, 2.938, 16.765], [-15.193, 3.04, 16.782], [-17.986, 2.943, 16.762], [-20.803, 2.811, 16.793], [-23.634, 2.757, 16.813], [-26.463, 2.807, 16.794], [-10.974, 2.377, 18.968], [-13.788, 2.377, 18.968], [-16.601, 2.377, 18.968], [-19.414, 2.377, 18.968], [-22.228, 2.377, 18.968], [-25.041, 2.377, 18.968], [-12.381, 4.764, 18.968], [-15.194, 4.764, 18.968], [-18.008, 4.764, 18.968], [-20.821, 4.764, 18.968], [-23.635, 4.764, 18.968], [-26.448, 4.764, 18.968], [-10.974, 4.256, 21.184], [-13.788, 4.256, 21.184], [-16.601, 4.256, 21.184], [-19.414, 4.256, 21.184], [-22.228, 4.256, 21.184], [-25.041, 4.256, 21.184], [-12.381, 1.868, 21.184], [-15.194, 1.868, 21.184], [-18.008, 1.868, 21.184], [-20.821, 1.868, 21.184], [-23.635, 1.868, 21.184], [-26.448, 1.868, 21.184]]}, "structure_relaxed_by_DFT": {"cell_angstrom": [[0.0, 4.775, 0.0], [-16.881, 0.0, 0.0], [0.0, 0.0, 26.685]], "elements": ["As", "As", "As", "As", "As", "B", "B", "B", "B", "B", "As", "As", "As", "As", "As", "B", "B", "B", "B", "B", "As", "As", "As", "As", "As", "B", "B", "B", "B", "B", "As", "As", "As", "As", "As", "B", "B", "B", "B", "B", "As", "As", "As", "As", "As", "B", "B", "B", "B", "B", "Cu", "Cu", "Cu", "Cu", "Cu", "Cu", "Au", "Au", "Au", "Au", "Au", "Au", "Cu", "Cu", "Cu", "Cu", "Cu", "Cu", "Au", "Au", "Au", "Au", "Au", "Au", "Cu", "Cu", "Cu", "Cu", "Cu", "Cu", "Au", "Au", "Au", "Au", "Au", "Au", "Cu", "Cu", "Cu", "Cu", "Cu", "Cu", "Au", "Au", "Au", "Au", "Au", "Au"], "positions_angstrom": [[-10.126, 4.579, 5.5], [-6.75, 4.579, 5.5], [-3.374, 4.579, 5.5], [-16.878, 4.579, 5.5], [-13.502, 4.579, 5.5], [-11.814, 3.619, 6.238], [-8.438, 3.619, 6.238], [-5.061, 3.619, 6.238], [-1.685, 3.619, 6.238], [-15.19, 3.619, 6.238], [-13.503, 1.242, 7.475], [-10.127, 1.242, 7.475], [-6.751, 1.242, 7.475], [-3.375, 1.242, 7.475], [-16.879, 1.242, 7.475], [-11.815, 2.405, 7.365], [-8.439, 2.405, 7.365], [-5.063, 2.405, 7.365], [-1.687, 2.405, 7.365], [-15.191, 2.405, 7.365], [-11.816, 3.581, 9.118], [-8.44, 3.581, 9.118], [-5.064, 3.581, 9.118], [-1.688, 3.581, 9.118], [-15.192, 3.581, 9.118], [-13.504, 0.0, 9.118], [-10.128, 0.0, 9.118], [-6.752, 0.0, 9.118], [-3.376, 0.0, 9.118], [0.0, 0.0, 9.118], [-13.506, 1.198, 10.834], [-10.135, 1.187, 10.826], [-6.751, 1.196, 10.811], [-3.367, 1.187, 10.826], [-16.877, 1.199, 10.834], [-11.814, 2.36, 10.78], [-8.442, 2.345, 10.773], [-5.06, 2.345, 10.773], [-1.688, 2.36, 10.78], [-15.191, 2.385, 10.815], [-11.818, 3.57, 12.438], [-8.434, 3.576, 12.388], [-5.068, 3.576, 12.388], [-1.684, 3.57, 12.438], [-15.191, 3.626, 12.498], [-13.452, 4.808, 12.542], [-10.1, 4.742, 12.495], [-6.752, 4.738, 12.449], [-3.404, 4.742, 12.495], [-16.93, 4.808, 12.542], [-10.919, 3.596, 14.64], [-13.79, 3.943, 14.61], [-16.594, 3.945, 14.609], [-19.469, 3.601, 14.639], [-22.242, 3.385, 14.676], [-25.028, 3.382, 14.676], [-12.49, 6.174, 14.242], [-15.194, 6.345, 14.363], [-17.898, 6.176, 14.242], [-20.712, 5.892, 14.356], [-23.635, 5.77, 14.394], [-26.557, 5.888, 14.357], [-11.022, 5.31, 16.635], [-13.8, 5.429, 16.649], [-16.591, 5.43, 16.649], [-19.369, 5.312, 16.635], [-22.204, 5.209, 16.633], [-25.065, 5.208, 16.634], [-12.396, 2.938, 16.694], [-15.194, 3.03, 16.725], [-17.992, 2.94, 16.693], [-20.805, 2.809, 16.734], [-23.634, 2.754, 16.744], [-26.464, 2.807, 16.735], [-10.974, 2.371, 18.88], [-13.788, 2.371, 18.88], [-16.601, 2.371, 18.88], [-19.414, 2.371, 18.88], [-22.228, 2.371, 18.88], [-25.041, 2.371, 18.88], [-12.381, 4.758, 18.88], [-15.194, 4.758, 18.88], [-18.008, 4.758, 18.88], [-20.821, 4.758, 18.88], [-23.635, 4.758, 18.88], [-26.448, 4.758, 18.88], [-10.974, 4.25, 21.096], [-13.788, 4.25, 21.096], [-16.601, 4.25, 21.096], [-19.414, 4.25, 21.096], [-22.228, 4.25, 21.096], [-25.041, 4.25, 21.096], [-12.381, 1.862, 21.096], [-15.194, 1.862, 21.096], [-18.008, 1.862, 21.096], [-20.821, 1.862, 21.096], [-23.635, 1.862, 21.096], [-26.448, 1.862, 21.096]]}, "run_times": ["search of a film's placings with PET-MAD (98 atoms): 130 s on 16 vCPUs (AMD EPYC).", "r²SCAN+rVV10 relaxation of a slab, 5 runs (48 to 98 atoms): 39 to 488 s each on 16 vCPUs (Intel Xeon).", "r²SCAN+rVV10 levels of a slab (98 atoms): 212 s on 16 vCPUs (Intel Xeon)."]}